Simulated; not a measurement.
{"formula": "ScZrAgIn", "space_group": "F-43m", "property": "relaxed structure and formation energy", "method": {"name": "r²SCAN", "program": "dft", "known_error": "On alloys and other crystals with few anions or none in our tests, it missed measured formation enthalpies by 0.05 eV per atom and volumes by 1.5% on average. Its competing phases and elements may have used any of our builds. Put on one zero, their energies agreed within 0.13 meV per atom in nine of ten, but about one magnetic run in fifty ended in another state."}, "notes": ["A learned potential took the relaxation's first steps, and DFT finished it. No distortion of lower symmetry was looked for, except any that an order of spins or orbitals brings, so the crystal may be unstable against one.", "The hull is built from a list of measured and predicted phases of these elements, in the same method. Most of those were relaxed by a learned potential and then loosely by DFT, which in a few left the potential's cell as it was.", "In our tests the cohesive energies of 22 transition metals missed by 0.4 eV per atom on average, and a compound carries its elements' errors in proportion.", "The states at the Fermi level are averaged over about 0.1 eV.", "Our list of phases has no other structure of this formula, so none was compared.", "r²SCAN can give a metal moments that are too large, or that the real one lacks, and can choose the wrong order."], "values": {"formation_energy_eV_per_atom": -0.294, "energy_above_hull_meV_per_atom": 85, "cohesive_energy_eV_per_atom": 4.04, "band_gap_eV": 0.0, "states_at_fermi_level_per_eV_per_atom": 0.44, "unenhanced_sommerfeld_coefficient_mJ_per_K2_per_mol_of_atoms": 1.05, "density_g_per_cm3": 7.0, "volume_Å3_per_atom": 21.29, "magnetic_order": "ferromagnetic", "kind_of_order_is_decided_in_this_method": true, "net_moment_μB_per_formula_unit": 1.22, "dimensions_of_bonding": 3, "is_polar": false, "nearest_neighbours_Å": {"Sc–Ag": 3.02, "Sc–In": 3.02, "Zr–Ag": 3.02}, "neighbours": {"Sc": "4 Ag at 3.02 Å, 4 In at 3.02 Å and 6 Zr at 3.49 Å", "Zr": "4 Ag at 3.02 Å, 4 In at 3.02 Å and 6 Sc at 3.49 Å", "Ag": "4 Zr at 3.02 Å, 4 Sc at 3.02 Å and 6 In at 3.49 Å", "In": "4 Sc at 3.02 Å, 4 Zr at 3.02 Å and 6 Ag at 3.49 Å"}, "lowest_mixture_of_other_formulas": [{"formula": "ScAg2", "space_group": "I4/mmm", "share_of_atoms": 0.375, "formation_energy_eV_per_atom": -0.292, "structure_is_from": "the Materials Project"}, {"formula": "ScIn", "space_group": "P4/mmm", "share_of_atoms": 0.25, "formation_energy_eV_per_atom": -0.556, "structure_is_from": "the Materials Project"}, {"formula": "Zr5In3", "space_group": "I4/mcm", "share_of_atoms": 0.25, "formation_energy_eV_per_atom": -0.375, "structure_is_by_analogy": true}, {"formula": "Zr3In", "space_group": "Pm-3m", "share_of_atoms": 0.125, "formation_energy_eV_per_atom": -0.298, "structure_is_from": "the Materials Project"}], "energy_above_that_mixture_meV_per_atom": 85}, "structure": {"cell": {"a": 6.984}, "sites": [["Sc", "4a", 0, 0, 0], ["Zr", "4b", 0.5, 0.5, 0.5], ["Ag", "4c", 0.25, 0.25, 0.25], ["In", "4d", 0.75, 0.75, 0.75]], "relaxed_in": "r²SCAN", "before_relaxation": {"source": "a calculated one from the Alexandria database", "space_group": "F-43m", "cell": {"a": 7.008}, "sites": [["Sc", "4a", 0, 0, 0], ["Zr", "4b", 0.5, 0.5, 0.5], ["Ag", "4c", 0.25, 0.25, 0.25], ["In", "4d", 0.75, 0.75, 0.75]]}}, "notes_on_the_results": {"notes": ["The formation energy is relative to hcp Sc (ferromagnetic in r²SCAN, unlike the real metal; the moments lower that metal by about 40 meV per Sc atom), ω-Zr (lower in r²SCAN than its usual form), fcc Ag and tetragonal In."]}, "run_times": {"relaxation_and_ground_state": ["The learned potential PET-MAD, first guess at the structure, which DFT may not use (4 atoms): 14 s on 4 vCPUs (AMD EPYC).", "r²SCAN single point, 11 runs: from 7 s (4 atoms, 7×7×7 k-mesh, light settings) to 82 s (16 atoms, 128 k-points, spin-polarised, light settings) on 4 vCPUs (Intel Xeon), summing to 5.6 min.", "r²SCAN single point (8 atoms, 1,372 k-points, spin-polarised): 41 s on 16 vCPUs (Intel Xeon).", "r²SCAN relaxation (4 atoms, 432 k-points, spin-polarised, 4 steps): 17 s on 4 vCPUs (Intel Xeon).", "r²SCAN relaxation, 2 runs (spin-polarised): 10 s (4 atoms, 14×14×14 k-mesh, 3 steps) and 79 s (8 atoms, 1,372 k-points, 4 steps) on 16 vCPUs.", "r²SCAN single point (4 atoms, 7×7×7 k-mesh, spin-polarised, light settings): 18 s on 4 vCPUs (Intel Xeon).", "r²SCAN single point with band energies (4 atoms, 14×14×14 k-mesh, bands at 96 k-points, spin-polarised): 53 s on 4 vCPUs (Intel Xeon).", "Together these used 64 vCPU-minutes."]}}